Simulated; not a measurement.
{"formula": "HfIrAl", "space_group": "Cmcm", "property": "electric field gradients and quadrupole couplings", "method": {"name": "r²SCAN", "program": "dft", "known_error": "These runs use's own PAW data, which differ from the ground state's."}, "notes": ["The gradients are for atoms at rest. Vzz is the tensor's principal value of largest size. A coupling is the size of eQVzz/h, for the isotope's tabulated quadrupole moment Q (Stone, IAEA, INDC(NDS)-0833, 2021).", "Spin–orbit coupling is left out, which can move the gradients at and beside Hf and Ir. In our tests it moved some heavy elements' by next to nothing, and Bi's in Bi₂Se₃ by over half."], "caution": "Some of these results are doubtful; see the notes after them.", "values": {"sites": {"Hf": {"Vzz_1e21_V_per_m2": 12.5, "asymmetry": 0.25, "isotope": "177Hf", "quadrupole_coupling_size_MHz": 1017, "highest_NQR_line_MHz": 217}, "Ir": {"Vzz_1e21_V_per_m2": -10.9, "asymmetry": 0.63, "Vzz_axis": "along a", "isotope": "191Ir", "quadrupole_coupling_size_MHz": 215, "highest_NQR_line_MHz": 114}, "Al": {"Vzz_1e21_V_per_m2": 3.38, "asymmetry": 0.43, "isotope": "27Al", "quadrupole_coupling_size_MHz": 12.0, "highest_NQR_line_MHz": 3.48}}}, "structure": {"cell": {"a": 4.173, "b": 9.372, "c": 5.214}, "sites": [["Hf", "4c", 0, 0.2899, 0.25], ["Ir", "4c", 0, 0.5957, 0.25], ["Al", "4a", 0, 0, 0]], "relaxed_in": "r²SCAN", "starting_structure": "a calculated one from the Alexandria database"}, "ground_state": {"method": "r²SCAN", "program": "dft", "energy_above_hull_meV_per_atom": 15, "magnetic_order": "none"}, "notes_on_the_results": {"notes": ["By Löwdin's projections in the DFT code, Ir's d orbitals hold 8.04 electrons, and dxy + dx²−y² − (dxz + dyz)/2 − dz² is +0.01, with z along the axis of Vzz. These counts move charge from anions to cations, so they compare only between sites with like neighbours, and to about 0.03 electron. A positive imbalance makes Vzz more positive, but uneven p orbitals, which aren't counted, often outweigh it.", "The gradient at Ir is less sure than the known error says.", "At Hf and Al, a coarser mesh of k-points may change the gradient by up to a quarter, or by 0.04 × 10²¹ V/m² where it is small.", "The remaining notes are on the crystal's structure and ground state.", "The crystal lies 15 meV per atom above another structure of this formula, one from OQMD in space group Pnma."]}, "run_times": {"this_property": ["r²SCAN single point with electric field gradients (6 atoms, 3,960 k-points): 3.9 min on 4 vCPUs (Intel Xeon).", "r²SCAN single point with electric field gradients on a coarser k-mesh as a check (6 atoms, 1,764 k-points): 35 s on 4 vCPUs (Intel Xeon).", "r²SCAN single point (6 atoms, 960 k-points): 27 s on 4 vCPUs (AMD EPYC).", "Together these used 20 vCPU-minutes."]}}